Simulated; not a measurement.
{"formula": "K4W2OCl10", "space_group": "I4/mmm", "property": "a calculation that gave no result", "of": {"calculation": "a slab", "settings": {"faces": 3, "most_electrons": 3000, "hybrid_electrons": 1650, "states": true, "thickness": 12, "hybrid": true}, "face": "(1 0 3)", "cut": "1 of 2"}, "method": {"name": "a slab, for the crystal as relaxed in r²SCAN+U+rVV10 (U = 3 eV on W)", "program": "dft"}, "notes": ["The remaining notes are on the crystal's structure and ground state.", "The magnetic orders were compared without spin–orbit coupling, which is strong on W, and can change which is lowest.", "r²SCAN+U+rVV10 can choose the wrong magnetic order, or give one to a crystal that really has none."], "caution": "The crystal's structure or ground state is in some doubt; see the notes after the results.", "structure": {"cell": {"a": 7.071, "c": 17.477}, "sites": [["K", "4c", 0, 0.5, 0], ["K", "4d", 0, 0.5, 0.25], ["W", "4e", 0, 0, 0.1072], ["O", "2a", 0, 0, 0], ["Cl", "4e", 0, 0, 0.2453], ["Cl", "16m", 0.2429, 0.2429, 0.1127]], "relaxed_in": "r²SCAN+U+rVV10 (U = 3 eV on W)", "starting_structure": "a measured one from the Crystallography Open Database"}, "ground_state": {"method": "r²SCAN+U+rVV10", "program": "dft", "energy_above_hull_meV_per_atom": 0, "magnetic_order": "antiferromagnetic"}, "notes_on_the_results": {"notes": ["The slab of (1 0 3) gave no values. A run needed more time or memory than it was given.", "The remaining notes are on the crystal's structure and ground state.", "The ground state's band edges weren't searched for again with spin–orbit coupling, so its gap with that may be too wide.", "The gap in r²SCAN+U+rVV10 may be too narrow, but a U on Mo or W can also open a gap in a crystal that is really a metal."]}, "run_times": {"this_calculation": ["The learned potential PET-OMat, first guess at the structure, which DFT may not use (34 atoms): 11 s on 4 vCPUs (AMD EPYC).", "The learned potential PET-OMat, screening and relaxations of candidate slabs, 7 runs: from 9 s (at most 96 atoms) to 8.2 min (at most 200 atoms, 8 faces) on 16 vCPUs, summing to 22 min.", "r²SCAN+U+rVV10 relaxation in a fixed cell, 5 runs (spin-polarised): from 69 s (34 atoms, 16 k-points, 6 steps) to 11 min (68 atoms, 4 k-points, cell with vacuum, 22 steps) on 16 vCPUs (AMD EPYC), summing to 26 min.", "r²SCAN+U+rVV10 single point, 13 runs (spin-polarised): from 12 s (34 atoms, 16 k-points) to 13 min (136 atoms, 4 k-points, cell with vacuum) on 16 vCPUs, summing to 45 min.", "r²SCAN+U+rVV10 single point, 2 runs (spin-polarised, cell with vacuum): 22 min (136 atoms, 24 k-points) and 29 min (170 atoms, 16 k-points) on 32 vCPUs (AMD EPYC).", "r²SCAN+U+rVV10 single point, with its SCF unconverged, 2 runs (170 atoms, 4 k-points, spin-polarised, cell with vacuum): 31 min to 3.5 h each on 32 vCPUs.", "r²SCAN+U+rVV10 single point, out of memory (170 atoms, 4 k-points, spin-polarised, cell with vacuum): 30 s on 32 vCPUs (Intel Xeon).", "r²SCAN+U+rVV10 single point with band energies, 2 runs (spin-polarised): 11 s (34 atoms, 8 k-points, bands at 1 k-point) and 6.0 min (102 atoms, 4 k-points, bands at 14 k-points, cell with vacuum) on 16 vCPUs (AMD EPYC).", "HSE06 single point with band energies (34 atoms, 8 k-points, bands at 1 k-point, spin-polarised): 34 s on 32 vCPUs (AMD EPYC).", "PBEsol+U single point, 2 runs (34 atoms, 4 k-points, spin-polarised): 10 to 13 s each on 4 vCPUs (AMD EPYC).", "PBEsol+U search for the lowest filling of the orbitals (34 atoms, 4 k-points, spin-polarised, light settings): 5.6 min on 4 vCPUs (AMD EPYC).", "HSE06 single point, 2 runs (spin-polarised): 3.4 min (34 atoms, 8 k-points) and 32 min (68 atoms, 2 k-points, cell with vacuum) on 32 vCPUs (AMD EPYC).", "Together these used 203 vCPU-hours."]}}